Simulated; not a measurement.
{"formula": "KCoScCl6", "space_group": "C2", "property": "electric field gradients and quadrupole couplings", "method": {"name": "r²SCAN+U+rVV10 (U = 2.3 eV on Co)", "program": "dft", "known_error": "In our tests on 74 crystals, none a known magnet or with a U, 83 quadrupole couplings lay typically 10% from the measured ones, but small ones can be far off, and in four salts with nearly degenerate d orbitals Fe's Mössbauer splittings were mostly 1.6 to 3 times too large."}, "notes": ["The gradients are for atoms at rest. Vzz is the tensor's principal value of largest size. A coupling is the size of eQVzz/h, for the isotope's tabulated quadrupole moment Q (Stone, IAEA, INDC(NDS)-0833, 2021). A site's number counts its element's sites in the structure's order.", "The gradients are those of the magnetic state, whose order, uneven filling of the orbitals or slight distortion can give a site a gradient or an asymmetry that the structure's symmetry forbids. Where it makes a site's atoms differ, the largest is given. An NQR line leaves out the hyperfine field of that order, which would split it.", "The remaining notes are on the crystal's structure and ground state.", "The crystal's structure is within 0.1 Å of space group P312.", "In our tests on five chlorides and bromides, the gap in r²SCAN with a U was up to 1.5 eV too narrow.", "r²SCAN+U+rVV10 can choose the wrong magnetic order, or give one to a crystal that really has none.", "With a U, an order of the d orbitals can distort a crystal far more than it really does."], "caution": "The crystal's structure or ground state is in some doubt; see the notes after the results.", "values": {"sites": {"K": {"Vzz_1e21_V_per_m2": -0.89, "asymmetry": 0.02, "isotope": "39K", "quadrupole_coupling_size_MHz": 1.3, "highest_NQR_line_MHz": 0.65}, "Co": {"Vzz_1e21_V_per_m2": 8.21, "asymmetry": 0.16, "isotope": "59Co", "quadrupole_coupling_size_MHz": 83.4, "highest_NQR_line_MHz": 17.8}, "Sc": {"Vzz_1e21_V_per_m2": -0.105, "asymmetry": 0.8, "isotope": "45Sc", "quadrupole_coupling_size_MHz": 0.56, "highest_NQR_line_MHz": 0.112}, "Cl1": {"Vzz_1e21_V_per_m2": -6.35, "asymmetry": 0.46, "Vzz_axis": "at 89° to its shortest bond (to Co)", "isotope": "35Cl", "quadrupole_coupling_size_MHz": 12.5, "highest_NQR_line_MHz": 6.49}, "Cl2": {"Vzz_1e21_V_per_m2": -6.11, "asymmetry": 0.45, "Vzz_axis": "at 90° to its shortest bond (to Co)", "isotope": "35Cl", "quadrupole_coupling_size_MHz": 12.1, "highest_NQR_line_MHz": 6.24}, "Cl3": {"Vzz_1e21_V_per_m2": -6.18, "asymmetry": 0.48, "Vzz_axis": "at 89° to its shortest bond (to Co)", "isotope": "35Cl", "quadrupole_coupling_size_MHz": 12.2, "highest_NQR_line_MHz": 6.34}}}, "structure": {"cell": {"a": 6.389, "b": 11.103, "c": 6.749, "beta": 90.17}, "sites": [["K", "2a", 0, 0, 0], ["Co", "2b", 0, 0.6665, 0.5], ["Sc", "2b", 0, 0.3337, 0.5], ["Cl", "4c", 0.1252, 0.5021, 0.7126], ["Cl", "4c", 0.1808, 0.8146, 0.7085], ["Cl", "4c", 0.1879, 0.1839, 0.71]], "relaxed_in": "r²SCAN+U+rVV10 (U = 2.3 eV on Co)", "starting_structure": "a calculated one from the Alexandria database"}, "ground_state": {"method": "r²SCAN+U+rVV10", "program": "dft", "energy_above_hull_meV_per_atom": 13, "magnetic_order": "ferromagnetic", "kind_of_order_is_decided_in_this_method": false}, "notes_on_the_results": {"notes": ["By Löwdin's projections, Cl1's p orbital along the axis of Vzz holds 1.92 electrons, and the two across it 1.82 each on average; Cl2's p orbital along the axis of Vzz holds 1.92 electrons, and the two across it 1.83 each on average; Cl3's p orbital along the axis of Vzz holds 1.92 electrons, and the two across it 1.83 each on average. These counts move charge from anions to cations, so they compare only between sites with like neighbours, and to about 0.03 electron. In our tests an imbalance of under 0.2 electron followed the gradient poorly.", "The remaining notes are on the crystal's structure and ground state.", "The crystal's relaxation began in space group P312 with 9 atoms in the primitive cell, and didn't keep that symmetry.", "The magnetic order is undecided, since the lowest states are too close to rank with confidence.", "The electrons with a U may settle in several states, and this is the lowest that a search found in this cell."]}, "run_times": {"this_property": ["r²SCAN+U+rVV10 single point with electric field gradients (9 atoms, 180 k-points, spin-polarised): 21 s on 16 vCPUs (AMD EPYC).", "r²SCAN+U+rVV10 single point (9 atoms, 180 k-points, spin-polarised): 53 s on 16 vCPUs (Intel Xeon).", "Together these used 20 vCPU-minutes."]}}